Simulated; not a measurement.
{"material": "amorphous SiO₂/largely crystalline HfO₂ with an oxide layer of 75% Nb and 25% Ca", "family": "dipole layers between amorphous silica and largely crystalline hafnia", "design": {"dopant": "Ca", "codopant": "Nb", "share": 75}, "added_cations_1e14_per_cm2": {"Ca": 1.81, "Nb": 5.44}, "method": "Learned potentials made this structure. NEP89 quenched the two films, and PET-MAD relaxed them, and then, with every mass set to 25 u, melted the middle of the stack at 5000 K, held it at 3200 K for 4.5 ps, cooled it to 1400 K in 9 ps and then to 100 K, and relaxed it. r²SCAN at 500 eV (PAW, Γ point, dipole correction) then relaxed it for up to 12 steps, towards 0.12 eV/Å. Atoms tagged 0 stayed where the potentials put them, and those tagged 2 moved as one body. The undoped stacks' and crystalline oxides' values were calculated beforehand in the DFT code, with the same PAW files. A threshold shift is the vacuum step of a blank, which is the same stack with a layer of HfO₂, less this stack's.", "check_against_measurements": "This method missed its check: for six elements, differences between mean shifts were 0.32 V off, where 0.25 was allowed and predicting no change gives 0.44. That supports a large change's direction, and not its size. The other quantities are unchecked. No measured shift was compared for Ca. No measured shift was compared for Nb.", "limits": "There is no silicon channel, gate metal or fixed charge, and the layer was put at the interface by hand. The potentials have no explicit long-range electrostatics. PET-MAD's energies favour large dipoles more than r²SCAN's do, so it probably exaggerates differences between layers. The slab's free faces can set its gap. The melt's height is fixed by an assumed volume for each oxide, which the added thickness mostly repeats.", "note": "This is one small glass. Its step scatters from glass to glass by 0.6 to 1.2 V, depending on the layer, so only the mean of many is a prediction. A state's shares are as the DFT code divides it among the atoms, and another division would give other shares.", "zero_of_the_shifts": "The blank only adds HfO₂ to HfO₂, which should shift nothing, yet its vacuum step lies 0.26 ± 0.05 V from that of the stack with no layer, for an unknown cause. So the zero of these shifts is unsure by about that much, and those from the blank were mostly more negative than the measured ones.", "threshold_shift_of_all_cells_V": {"mean": -0.289, "standard_error": 0.073, "cells": 126, "mean_from_the_stack_with_no_layer": -0.029}, "r2SCAN": {"vacuum_step_hafnia_less_silica_eV": -0.562, "slab_gap_eV": 3.206, "highest_filled_state_shares": {"O": 0.95, "Si": 0.0, "Hf": 0.05, "Nb": 0.0, "Ca": 0.0}, "lowest_empty_state_shares": {"O": 0.31, "Si": 0.0, "Hf": 0.06, "Nb": 0.63, "Ca": 0.0}, "threshold_shift_V": -1.055, "largest_force_left_eV_per_angstrom": 0.084, "dopants": {"Ca": {"effective_coordination_number": 5.31, "oxygen_bond_angstrom": 2.414, "share_of_its_oxygens_on_Si": 0.56, "share_of_its_oxygens_on_Hf": 0.44}, "Nb": {"effective_coordination_number": 4.73, "oxygen_bond_angstrom": 1.93, "share_of_its_oxygens_on_Si": 0.15, "share_of_its_oxygens_on_Hf": 0.69}}, "Si_O_Si_bridges": 45, "oxygens_on_one_Si": 6, "O_O_bonds": 0}, "structure_from_the_learned_potentials": {"cell_angstrom": [10.5, 10.5, 30.0], "elements": "O O O O Si O Si O O O O O Si O O Si Si Si O Si Si O O O Si O Si O O Si O O O Si O O O O O Si Si O O Si O O O O O Si Si O O O O O O Si Si O Si O O O Si Si O O Si O O Si O O Hf Hf O O O O O O O O O Hf Hf O Hf O Hf Hf Hf Hf O O Hf O Hf O O O O O O O O Hf Hf O Hf Hf Hf O O O Hf O O O O O O Hf O Hf O O O O O O Hf Hf O O O Hf O O O O Hf Hf Nb O O Nb O Nb O O O O O O O O O O Ca O Nb Nb O O Ca Nb O", "tags": "1011000011011110101110010000111011011111000100010111010000001110010100101121121211222112121112222122121112122222112222212112111112122121111222121111111111111111111111111", "positions_angstrom": [[4.258, 8.818, 9.799], [8.443, 6.073, 8.022], [4.982, 7.581, 13.091], [7.132, 8.953, 13.744], [9.724, 2.888, 8.503], [2.887, 0.908, 8.208], [4.263, 3.494, 7.175], [10.034, 6.24, 6.012], [0.923, 9.012, 10.26], [2.318, 0.589, 13.126], [4.219, 4.968, 6.508], [10.412, 6.585, 10.245], [3.518, 1.785, 9.441], [5.122, 6.495, 10.665], [1.338, 5.315, 13.372], [7.697, 0.242, 6.033], [1.928, 1.864, 12.242], [8.454, 5.959, 6.389], [8.596, 1.226, 12.483], [2.796, 4.646, 13.559], [5.236, 6.192, 12.265], [3.634, 6.554, 8.37], [2.22, 6.694, 6.206], [0.392, 2.292, 12.014], [1.938, 1.7, 7.121], [7.77, 4.581, 5.798], [6.352, 8.117, 6.292], [4.83, 7.526, 6.148], [8.091, 5.747, 10.533], [5.209, 9.984, 10.424], [8.644, 3.711, 11.98], [3.028, 2.708, 6.419], [8.92, 8.807, 9.195], [9.256, 5.756, 9.415], [8.655, 2.882, 7.316], [9.267, 2.067, 9.887], [5.226, 9.993, 12.035], [4.0, 5.236, 12.654], [2.58, 1.942, 10.737], [9.35, 2.313, 11.521], [7.491, 9.409, 8.676], [9.236, 10.458, 5.589], [0.541, 7.594, 8.107], [1.09, 7.499, 10.866], [6.641, 9.567, 5.56], [3.904, 3.24, 8.768], [10.012, 4.357, 9.138], [6.742, 9.775, 10.024], [6.643, 8.289, 7.875], [3.936, 7.216, 9.818], [8.187, 5.258, 12.076], [4.132, 1.438, 16.318], [7.672, 0.173, 7.667], [0.862, 7.678, 12.434], [0.144, 10.117, 7.874], [0.609, 8.67, 5.705], [5.844, 3.1, 7.004], [0.024, 8.908, 8.955], [0.727, 7.261, 6.506], [7.322, 1.73, 5.481], [0.268, 6.545, 13.45], [2.693, 3.083, 13.108], [2.568, 6.948, 10.636], [1.306, 0.767, 5.949], [0.179, 10.134, 6.244], [5.566, 9.084, 13.344], [0.671, 2.4, 7.922], [9.294, 6.037, 12.992], [3.73, 6.478, 6.773], [7.495, 7.1, 5.746], [4.817, 0.957, 9.916], [7.357, 3.101, 6.387], [10.171, 5.432, 20.897], [2.667, 4.235, 17.697], [7.359, 7.102, 24.091], [0.969, 3.884, 20.411], [9.963, 8.574, 20.833], [8.507, 1.852, 24.519], [4.797, 5.292, 20.933], [8.833, 3.603, 22.706], [7.634, 2.975, 19.891], [9.17, 9.185, 17.209], [3.257, 5.348, 24.517], [0.859, 3.599, 22.513], [0.82, 8.851, 24.472], [1.418, 0.314, 20.275], [3.102, 2.234, 17.989], [8.508, 8.85, 24.519], [5.746, 3.662, 20.17], [6.108, 3.604, 22.506], [2.613, 8.642, 18.165], [10.45, 0.342, 16.788], [0.996, 7.024, 20.478], [7.359, 3.602, 24.093], [3.263, 8.855, 24.516], [6.067, 8.853, 24.46], [4.699, 8.854, 22.986], [4.712, 9.872, 14.457], [9.951, 8.852, 22.997], [3.262, 1.852, 24.515], [6.512, 5.596, 19.15], [3.578, 3.602, 22.698], [6.945, 8.412, 19.745], [0.843, 7.546, 18.522], [1.2, 9.3, 16.568], [3.583, 7.103, 22.706], [2.368, 7.007, 16.545], [4.698, 1.854, 22.986], [7.362, 0.101, 24.092], [0.818, 1.854, 24.474], [9.95, 1.853, 22.998], [2.112, 3.601, 24.096], [5.992, 10.44, 20.361], [2.65, 0.209, 18.581], [8.831, 7.105, 22.701], [6.062, 5.353, 24.463], [2.112, 7.102, 24.097], [6.109, 7.101, 22.504], [0.861, 7.105, 22.512], [4.778, 8.936, 20.884], [3.582, 0.105, 22.699], [0.134, 5.222, 16.51], [3.874, 9.157, 16.664], [2.117, 0.102, 24.098], [10.241, 3.473, 18.786], [10.432, 7.278, 16.744], [3.286, 4.727, 15.09], [2.186, 2.25, 19.914], [5.157, 1.756, 20.862], [0.814, 5.356, 24.464], [2.082, 8.875, 20.264], [8.505, 5.355, 24.516], [4.696, 5.352, 22.988], [5.4, 7.059, 20.132], [6.066, 1.855, 24.46], [8.862, 6.953, 18.289], [2.137, 5.42, 20.247], [7.293, 6.01, 17.352], [6.508, 8.664, 16.651], [8.835, 0.102, 22.707], [0.861, 0.101, 22.517], [6.11, 0.101, 22.506], [8.822, 8.791, 19.245], [9.946, 5.355, 22.992], [7.939, 8.981, 15.533], [9.258, 2.788, 15.076], [6.502, 2.387, 13.965], [5.251, 10.37, 16.617], [8.438, 7.146, 15.764], [3.533, 5.601, 16.803], [5.384, 5.85, 16.611], [0.993, 2.104, 16.792], [6.678, 5.537, 12.634], [9.332, 10.448, 15.062], [6.951, 0.424, 15.63], [10.44, 0.106, 18.934], [8.167, 4.305, 17.032], [3.992, 7.195, 18.71], [7.985, 0.233, 19.867], [4.772, 3.071, 18.609], [4.348, 1.627, 14.015], [10.261, 1.86, 20.861], [8.958, 1.847, 19.393], [8.05, 1.569, 14.318], [5.539, 0.191, 18.405], [0.388, 7.428, 14.771], [2.373, 9.114, 14.592], [9.916, 3.573, 16.826], [8.921, 1.676, 17.506]]}, "structure_after_r2SCAN": {"cell_angstrom": [10.5, 10.5, 30.0], "elements": "O O O O Si O Si O O O O O Si O O Si Si Si O Si Si O O O Si O Si O O Si O O O Si O O O O O Si Si O O Si O O O O O Si Si O O O O O O Si Si O Si O O O Si Si O O Si O O Si O O Hf Hf O O O O O O O O O Hf Hf O Hf O Hf Hf Hf Hf O O Hf O Hf O O O O O O O O Hf Hf O Hf Hf Hf O O O Hf O O O O O O Hf O Hf O O O O O O Hf Hf O O O Hf O O O O Hf Hf Nb O O Nb O Nb O O O O O O O O O O Ca O Nb Nb O O Ca Nb O", "tags": "1011000011011110101110010000111011011111000100010111010000001110010100101121121211222112121112222122121112122222112222212112111112122121111222121111111111111111111111111", "positions_angstrom": [[4.226, 8.772, 9.761], [8.443, 6.073, 8.022], [4.71, 7.32, 13.036], [6.845, 8.682, 13.694], [9.724, 2.888, 8.503], [2.887, 0.908, 8.208], [4.263, 3.494, 7.175], [10.034, 6.24, 6.012], [0.862, 8.993, 10.304], [2.14, 0.38, 12.95], [4.219, 4.968, 6.508], [10.299, 6.596, 10.261], [3.474, 1.792, 9.457], [5.006, 6.367, 10.628], [1.146, 5.12, 13.137], [7.697, 0.242, 6.033], [1.764, 1.716, 12.166], [8.454, 5.959, 6.389], [8.445, 0.99, 12.368], [2.591, 4.46, 13.467], [5.042, 5.957, 12.203], [3.634, 6.554, 8.37], [2.22, 6.694, 6.206], [0.226, 2.148, 11.98], [1.938, 1.7, 7.121], [7.77, 4.581, 5.798], [6.352, 8.117, 6.292], [4.83, 7.526, 6.148], [7.98, 5.586, 10.469], [5.15, 9.936, 10.426], [8.435, 3.513, 11.946], [3.028, 2.708, 6.419], [8.915, 8.818, 9.191], [9.199, 5.716, 9.426], [8.655, 2.882, 7.316], [9.203, 2.023, 9.828], [5.092, 9.805, 12.027], [3.819, 4.961, 12.528], [2.448, 1.963, 10.684], [9.189, 2.145, 11.481], [7.491, 9.409, 8.676], [9.236, 10.458, 5.589], [0.541, 7.594, 8.107], [0.996, 7.475, 10.901], [6.641, 9.567, 5.56], [3.904, 3.24, 8.768], [10.012, 4.357, 9.138], [6.69, 9.789, 10.0], [6.643, 8.289, 7.875], [3.865, 7.186, 9.824], [7.999, 5.062, 12.0], [3.707, 1.003, 16.291], [7.672, 0.173, 7.667], [0.743, 7.571, 12.481], [0.144, 10.117, 7.874], [0.609, 8.67, 5.705], [5.844, 3.1, 7.004], [0.024, 8.908, 8.955], [0.727, 7.261, 6.506], [7.322, 1.73, 5.481], [0.078, 6.328, 13.349], [2.489, 2.868, 13.143], [2.478, 6.949, 10.63], [1.306, 0.767, 5.949], [0.179, 10.134, 6.244], [5.281, 8.818, 13.303], [0.671, 2.4, 7.922], [9.105, 5.875, 12.871], [3.73, 6.478, 6.773], [7.495, 7.1, 5.746], [4.725, 0.933, 10.007], [7.357, 3.101, 6.387], [9.694, 4.978, 20.862], [2.312, 3.786, 17.508], [6.872, 6.624, 24.054], [0.481, 3.434, 20.379], [9.48, 8.115, 20.812], [8.02, 1.375, 24.482], [4.322, 4.826, 20.887], [8.346, 3.126, 22.669], [7.177, 2.508, 19.836], [8.732, 8.772, 17.169], [2.77, 4.871, 24.48], [0.373, 3.122, 22.477], [0.334, 8.374, 24.435], [0.968, -0.128, 20.247], [2.662, 1.793, 17.948], [8.022, 8.373, 24.483], [5.296, 3.186, 20.167], [5.621, 3.127, 22.47], [2.174, 8.224, 18.13], [10.03, -0.086, 16.77], [0.514, 6.582, 20.438], [6.873, 3.125, 24.056], [2.776, 8.378, 24.479], [5.58, 8.376, 24.424], [4.212, 8.377, 22.949], [4.35, 9.527, 14.406], [9.464, 8.375, 22.96], [2.775, 1.375, 24.478], [6.091, 5.126, 19.133], [3.092, 3.125, 22.662], [6.51, 7.939, 19.72], [0.315, 7.222, 18.517], [0.811, 8.923, 16.538], [3.096, 6.625, 22.669], [1.848, 6.596, 16.658], [4.212, 1.377, 22.949], [6.876, -0.377, 24.056], [0.331, 1.376, 24.437], [9.463, 1.376, 22.961], [1.625, 3.123, 24.059], [5.539, 9.959, 20.326], [2.202, -0.226, 18.556], [8.345, 6.628, 22.664], [5.575, 4.876, 24.426], [1.625, 6.625, 24.06], [5.622, 6.623, 22.468], [0.374, 6.628, 22.476], [4.316, 8.451, 20.83], [3.095, -0.372, 22.662], [-0.282, 4.776, 16.472], [3.454, 8.72, 16.602], [1.63, -0.376, 24.061], [9.782, 3.018, 18.754], [10.058, 6.811, 16.698], [2.974, 4.684, 14.999], [1.71, 1.823, 19.858], [4.689, 1.273, 20.831], [0.328, 4.879, 24.428], [1.633, 8.429, 20.238], [8.018, 4.878, 24.479], [4.209, 4.874, 22.951], [4.97, 6.58, 20.102], [5.579, 1.378, 24.423], [8.421, 6.504, 18.243], [1.626, 4.974, 20.108], [6.891, 5.517, 17.338], [6.069, 8.225, 16.569], [8.348, -0.375, 22.67], [0.374, -0.376, 22.48], [5.623, -0.376, 22.47], [8.385, 8.327, 19.198], [9.459, 4.878, 22.955], [7.546, 8.548, 15.529], [8.891, 2.341, 15.026], [6.228, 1.915, 13.832], [4.859, 9.947, 16.568], [8.066, 6.721, 15.703], [3.156, 5.279, 16.854], [5.015, 5.432, 16.598], [0.566, 1.677, 16.771], [6.49, 5.315, 12.56], [8.954, 10.028, 15.02], [6.556, 0.026, 15.623], [9.991, -0.33, 18.906], [7.742, 3.816, 16.983], [3.567, 6.7, 18.621], [7.525, -0.237, 19.818], [4.313, 2.618, 18.611], [4.053, 1.314, 14.018], [9.79, 1.394, 20.829], [8.501, 1.371, 19.349], [7.768, 1.105, 14.206], [5.098, -0.28, 18.372], [0.108, 7.059, 14.755], [2.037, 8.798, 14.582], [9.504, 3.122, 16.793], [8.486, 1.23, 17.465]]}, "run_times": ["melt and quench of 2 cells with the learned potential PET-MAD, 64 runs (169 atoms): 3,051 to 6,367 s each on 4 vCPUs (AMD EPYC).", "r²SCAN relaxation, 128 runs (169 atoms): 98 to 828 s each on 16 vCPUs (AMD EPYC, Intel Xeon).", "HSE06 single point, 3 runs (169 atoms): 492 to 898 s each on 16 vCPUs (AMD EPYC, Intel Xeon)."]}